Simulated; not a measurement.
{"formula": "HfCoGa", "space_group": "P-62m", "property": "surface energy and work function", "of": {"face": "(1 1 -2 0)", "terminations": ["half a plane of Ga, with 2 Hf at 0.47 Å beneath it as cut", "half a plane of Ga, with 2 Ga at 0.69 Å beneath it as cut"]}, "method": {"name": "r²SCAN on a slab", "program": "dft", "known_error": "In our r²SCAN tests on four faces of Fe and Ni, work functions were 0.25 to 1.0 eV too low, and Fe's mean surface energy matched measurement; other magnets' are untested."}, "notes": ["The slab was started in the crystal's magnetic order, and no other was tried at the face.", "The surface stress is rough: in our test on one face of a metal, it went from 0.8 to 1.9 N/m with the mesh and the thickness.", "The moments are sizes, for each element's outermost atoms, however deep those lie. Each is within a sphere whose radius is about 0.4 of its atom's shortest bond, so a change in that bond at the face changes the value by that alone.", "The cut leaves half of one plane on each side, and a face that ends in a whole plane can have very different values.", "The slab's two sides differ, so its energy and stress are their means, and any pair of numbers is in the order of the terminations.", "The slab is bare and stoichiometric. A learned potential (PET-OMat) chose its cut and starting positions, from which r²SCAN relaxed it, with its middle held. A reconstruction may have been missed, and no other thickness was tried.", "The values leave out spin–orbit coupling.", "The remaining notes are on the crystal's structure and ground state.", "r²SCAN can give a metal moments that are too large, or that the real one lacks, and can choose the wrong order."], "caution": "The crystal's structure or ground state is in some doubt; see the notes after the results.", "structure": {"cell": {"a": 6.967, "c": 3.229}, "sites": [["Hf", "3f", 0.398, 0, 0], ["Co", "1a", 0, 0, 0], ["Co", "2d", "1/3", "2/3", 0.5], ["Ga", "3g", 0.7329, 0, 0.5]], "relaxed_in": "r²SCAN", "starting_structure": "a calculated one from the Materials Project", "slab": {"atoms": 54, "thickness_A": 10.5, "surface_cell": {"a": 6.46, "b": 12.07, "gamma": 90.0}}}, "values": {"mean_surface_energy_J_per_m2": 2.23, "work_function_eV": [3.39, 4.32], "mean_tensile_surface_stress_averaged_over_directions_N_per_m": 1.6, "outer_atoms_move_out_from_slab_middle_A": [{"Ga": -0.32}, {"Ga": -0.13}], "moment_within_spheres_of_topmost_atoms_μB": [{"Co": {"least": 0.59, "greatest": 1.33}}, {"Co": {"least": 0.84, "greatest": 1.56}}], "their_moment_within_spheres_in_the_crystal_μB": [{"Co": 0.88}, {"Co": 0.88}]}, "ground_state": {"method": "r²SCAN", "program": "dft", "energy_above_hull_meV_per_atom": 0, "magnetic_order": "ferrimagnetic", "kind_of_order_is_decided_in_this_method": false}, "notes_on_the_results": {"notes": ["Relaxing forms new Co–Co bonds of 2.39 Å.", "The cut breaks 28.2 Hf–Ga (2.84 to 2.94 Å), 12.8 Hf–Co (2.67 to 2.77 Å) and 10.3 Co–Ga (2.46 to 2.59 Å) bonds per nm², for the two new faces together.", "Another cut of this face gives 2.19 J/m², as the mean of its two sides.", "The remaining notes are on the crystal's structure and ground state.", "The magnetic order is undecided, since most of the net moment is that of Co spins, alone or in chains or layers, on which the other spins' couplings largely cancel, and no order was obtained that differs only in that these alternate."]}, "run_times": {"this_property": ["The learned potential PET-OMat, first guess at the structure, which DFT may not use (9 atoms): 9 s on 4 vCPUs (AMD EPYC).", "The learned potential PET-OMat, screening and relaxations of candidate slabs, 3 runs (at most 96 atoms): from 75 s (1 face) to 4.2 min (10 faces) on 16 vCPUs (AMD EPYC), summing to 7.4 min.", "r²SCAN relaxation in a fixed cell, 6 runs (spin-polarised, cell with vacuum): from 2.0 min (18 atoms, 72 k-points, 6 steps) to 13 min (45 atoms, 25 k-points, 8 steps) on 16 vCPUs (AMD EPYC), summing to 37 min.", "r²SCAN single point, 10 runs (spin-polarised): from 75 s (9 atoms, 1,496 k-points) to 18 min (45 atoms, 64 k-points, cell with vacuum) on 16 vCPUs, summing to 50 min.", "r²SCAN single point (9 atoms, 1,792 k-points, spin-polarised): 10 s on one H100 GPU.", "Together these used 25 vCPU-hours and 10 s of an H100.", "These runs were for 6 cuts of its faces together."]}}